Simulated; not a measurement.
{"formula": "Ag4Mn3O8", "space_group": "R32", "property": "relaxed structure and formation energy", "method": {"name": "r²SCAN+U (U = 1.7 eV on Mn)", "program": "dft", "known_error": "On oxides and halides with a U in our tests, it missed measured formation enthalpies by 0.03 eV per atom and volumes by 1% on average. Its competing phases and elements may have used any of our builds. Put on one zero, their energies agreed within 0.13 meV per atom in nine of ten, but about one magnetic run in fifty ended in another state."}, "notes": ["A learned potential took the relaxation's first steps, and DFT finished it. No distortion of lower symmetry was looked for, except any that an order of spins or orbitals brings, so the crystal may be unstable against one.", "The hull is built from a list of measured and predicted phases of these elements, in the same method. Most of those were relaxed by a learned potential and then loosely by DFT, which in a few left the potential's cell as it was.", "The energies of the metals with a U, and of O₂, F₂ and Cl₂, each have a shift that is fitted to measured formation enthalpies.", "A label such as Ag1 counts that element's sites, in the structure's order.", "The formation energy is relative to fcc Ag, Mn's fitted energy and O₂'s fitted energy.", "Our list of phases has no other structure of this formula, so none was compared.", "In our tests on oxides, the gap in r²SCAN with a U missed measured ones by 0.5 eV on average, and was about as often too wide as too narrow.", "r²SCAN+U can choose the wrong magnetic order, or give one to a crystal that really has none."], "structure": {"cell": {"a": 12.653, "c": 15.279}, "sites": [["Ag", "3a", 0, 0, 0], ["Ag", "9e", 0.337, 0, 0.5], ["Ag", "18f", 0.0377, 0.1549, 0.5964], ["Ag", "18f", 0.0661, 0.5253, 0.6439], ["Mn", "9d", 0.5402, 0, 0], ["Mn", "9e", 0.7054, 0, 0.5], ["Mn", "18f", 0.0548, 0.9027, 0.1946], ["O", "6c", 0, 0, 0.2623], ["O", "18f", 0.0143, 0.7574, 0.7456], ["O", "18f", 0.0506, 0.5607, 0.7823], ["O", "18f", 0.0507, 0.8359, 0.4209], ["O", "18f", 0.0507, 0.1428, 0.8654], ["O", "18f", 0.0589, 0.2455, 0.272]], "relaxed_in": "r²SCAN+U (U = 1.7 eV on Mn)", "before_relaxation": {"source": "a calculated one from the Materials Project", "space_group": "R32", "cell": {"a": 12.894, "c": 15.572}, "sites": [["Ag", "3a", 0, 0, 0], ["Ag", "9e", 0.3356, 0, 0.5], ["Ag", "18f", 0.0377, 0.1539, 0.5976], ["Ag", "18f", 0.0676, 0.5289, 0.6443], ["Mn", "9d", 0.539, 0, 0], ["Mn", "9e", 0.7081, 0, 0.5], ["Mn", "18f", 0.0562, 0.9031, 0.1932], ["O", "6c", 0, 0, 0.2596], ["O", "18f", 0.0117, 0.7554, 0.7464], ["O", "18f", 0.0473, 0.5575, 0.7815], ["O", "18f", 0.0511, 0.8385, 0.4196], ["O", "18f", 0.0527, 0.1441, 0.8667], ["O", "18f", 0.0575, 0.2455, 0.2708]]}}, "values": {"formation_energy_eV_per_atom": -1.216, "energy_above_hull_meV_per_atom": 0, "band_gap_eV": 1.03, "gap_is_direct": true, "least_direct_gap_eV": 1.03, "density_g_per_cm3": 6.81, "volume_Å3_per_atom": 11.77, "magnetic_order": "ferromagnetic", "kind_of_order_is_decided_in_this_method": true, "net_moment_μB_per_formula_unit": 9.0, "dimensions_of_bonding": 3, "is_polar": false, "nearest_neighbours_Å": {"Mn–O": 1.87, "Ag–O": 2.19}, "neighbours": {"Ag1": "6 O at 2.60 Å and 6 Ag at 2.95 Å", "Ag2": "6 O (2 at 2.28, 2 at 2.74 and 2 at 2.80 Å, the nearest two 173° apart) and 4 Ag (2 at 2.97 and 2 at 3.04 Å)", "Ag3": "6 O at 2.20 to 3.02 Å and 5 Ag (1 at 2.97, 2 at 3.06 and 2 at 3.07 Å) [1 more O at 3.20 Å]", "Ag4": "3 O (2 at 2.19 and 1 at 2.36 Å) and 5 Ag at 2.85 to 3.17 Å", "Mn1, Mn2 and Mn3": "6 O at 1.87 to 1.98 Å [MnO₆ octahedron, angles 81 to 108°]", "O1": "3 Mn at 1.98 Å and 3 Ag at 2.79 Å", "O2": "3 Mn (1 at 1.96, 1 at 1.97 and 1 at 1.98 Å) and 1 Ag at 2.36 Å", "O3 and O5": "2 Mn at 1.87 to 1.89 Å (102° apart) and 3 Ag (1 at 2.19 and 2 at 2.60 to 2.80 Å)", "O4 and O6": "2 Mn at 1.88 to 1.90 Å (101 to 102° apart) and 2 Ag at 2.20 to 2.49 Å"}, "shortest_distances_of_other_pairs_Å": {"Mn–Mn": 2.91, "Ag–Mn": 3.12}, "lowest_mixture_of_other_formulas": [{"formula": "AgMn4O8", "space_group": "I4/m", "share_of_atoms": 0.65, "formation_energy_eV_per_atom": -1.712, "structure_is_from": "OQMD"}, {"formula": "Ag2O", "space_group": "Pn-3m", "share_of_atoms": 0.25, "formation_energy_eV_per_atom": -0.197, "structure_is_from": "the Materials Project"}, {"formula": "AgO", "space_group": "P2_1/c", "share_of_atoms": 0.1, "formation_energy_eV_per_atom": -0.23, "structure_is_from": "the Materials Project"}], "energy_above_that_mixture_meV_per_atom": -31}, "notes_on_the_results": {"notes": ["Through its 3 to 6 O, each Ag shares faces with 0 to 2 Mn, edges with 0 to 4 Ag and 0 to 6 Mn, and corners with 3 to 12 Ag (Ag–O–Ag 65 to 135°) and 0 to 7 Mn. Through its 6 O, Mn1 shares edges with 2 Ag and 4 Mn, and corners with 8 Ag. Through its 6 O, Mn2 shares faces with 2 Ag, edges with 4 Mn, and corners with 8 Ag. Through its 6 O, Mn3 shares a face with 1 Ag, edges with 2 Ag and 4 Mn, and corners with 8 Ag.", "The relaxed crystal is itself among the listed phases, one from the Materials Project, and the Materials Project or the COD lists a sample in its space group.", "Occupations of the d shells' natural orbitals, out of 1 for each spin, with U = 1.7 eV on Mn: Mn1, majority 0.99 × 3, 0.51, 0.50 and minority 0.32 × 2, 0.13 × 2, 0.10; Mn2, majority 0.99 × 3, 0.51 × 2 and minority 0.32, 0.31, 0.13 × 2, 0.10; Mn3, majority 0.99 × 3, 0.52, 0.50 and minority 0.32, 0.31, 0.13, 0.12, 0.10.", "The band gap is direct, at a point near k = (0.01, 0.01, 0.22). Both edges of the gap belong to the majority spin. Here k is in the reciprocal axes of the conventional cell."]}, "run_times": {"relaxation_and_ground_state": ["The learned potential PET-OMat, first guess at the structure, which DFT may not use (60 atoms): 11 s on 4 vCPUs (AMD EPYC).", "r²SCAN+U single point, 21 runs (60 atoms, spin-polarised): from 57 s to 17 min (both of those: 3×3×3 k-mesh, light settings) on 4 vCPUs, summing to 84 min.", "r²SCAN+U single point, 39 runs: from 27 s (60 atoms, 3×3×3 k-mesh, light settings) to 9.4 min (120 atoms, 40 k-points, spin-polarised) on 16 vCPUs, summing to 53 min.", "r²SCAN+U single point, 4 runs (60 atoms, 3×3×3 k-mesh, spin-polarised, light settings): 4 to 5 s each on one H100 GPU, summing to 18 s.", "r²SCAN+U relaxation (60 atoms, 32 k-points, spin-polarised, 5 steps): 69 s on 16 vCPUs (AMD EPYC).", "r²SCAN+U single point with band energies, 2 runs (60 atoms, 80 k-points, spin-polarised): 2.0 min (bands at 15 k-points) and 3.0 min (bands at 28 k-points) on 16 vCPUs (Intel Xeon).", "r²SCAN+U single point with band energies (60 atoms, 80 k-points, bands at 29 k-points, spin-polarised): 7 s on one H100 GPU.", "Together these used 21 vCPU-hours and 25 s of an H100."]}}